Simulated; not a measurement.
{"formula": "Ti2CN", "space_group": "P4/mmm", "property": "dilute substitutional solute", "of": {"solute": "Si"}, "method": {"name": "r²SCAN supercell, relaxed in a fixed cell and corrected for its strain", "program": "dft", "known_error": "In pure non-magnetic metals, plain r²SCAN missed 22 measured heats of solution by 0.13 eV on average and up to 0.5, 32 changes of volume by 0.6 Å³ and up to 3.8, with transition metals' the worst, and 18 bindings with a vacancy by 0.07 eV and up to 0.2, and all three heats at saturation were 0.3 to 0.7 eV too high; no compound was checked."}, "notes": ["One atom of Si took the place of one of Ti or C or N in a supercell of 72 atoms that repeats every 9.6 Å, and the atoms were relaxed in the fixed cell. Each of four unlike sites was calculated.", "No site between the atoms was calculated. Each relaxation kept its starting symmetry, so a lower form with less would have been missed. Zero-point motion and the entropy of vibrations are left out.", "An element's sites are numbered in the order in which the structure lists them."], "caution": "The crystal's structure or ground state is in some doubt; see the notes after the results.", "values": {"replaces": "Ti", "site": ["Ti", "1a", 0, 0, 0], "heat_of_solution_from_its_element_eV": 2.0, "chemical_potential_of_the_replaced_atom_for_that_heat_from_its_element_eV": -2.06, "heat_of_solution_at_saturation_eV": 2.59, "change_of_volume_Å3_per_solute_atom": -2.9}, "structure": {"cell": {"a": 3.025, "c": 4.275}, "sites": [["Ti", "1a", 0, 0, 0], ["Ti", "1d", 0.5, 0.5, 0.5], ["C", "1b", 0, 0, 0.5], ["N", "1c", 0.5, 0.5, 0]], "relaxed_in": "r²SCAN", "starting_structure": "an ordered model of a disordered alloy, made by putting other elements into a structure from the Materials Project or the Crystallography Open Database and relaxing it with the learned potential PET-OMat"}, "ground_state": {"method": "r²SCAN", "program": "dft", "energy_above_hull_meV_per_atom": 6, "magnetic_order": "none"}, "notes_on_the_results": {"notes": ["Its heat of solution on Ti1 is 2.00 eV, counted from Si (space group Fd-3m). That is for the growth of the host that favours the solute most, with a chemical potential, counted from the element at 0 K, of −2.06 eV for Ti, in equilibrium with elemental C and solid Ti₃CN₂ from Alexandria. It would be 2.07 eV on Ti2, 3.46 eV on C and 3.46 eV on N, in the growth that favours each. So those differences aren't site preferences. In a growth in which the host is poorest in Ti, the Si prefers the site of Ti1 to that of C by 2.46 eV. In a growth in which the host is poorest in C, the Si prefers the site of Ti1 to that of C by 0.48 eV. In a growth in which the host is poorest in N, the Si prefers the site of Ti1 to that of N by 0.48 eV. At saturation the heat on Ti1 is 2.59 eV, with chemical potentials, counted from the elements at 0 K, of −0.07 eV for Si and −1.53 eV for Ti, in equilibrium with solid Ti₃CN₂ from Alexandria and solid SiC from the Materials Project. That heat depends on how stable solid Ti₃CN₂ really is, for which only a predicted structure was used. The higher that is, the less dissolves.", "Relaxing moves the nearest atoms: 2 C by 0.10 Å inwards on average; 4 N by 0.13 Å inwards on average. By the cell's stress and the host's bulk modulus, each atom of Si would shrink the crystal by 2.9 Å³, or 30% of a mean atom's volume. No moment was put on the solute.", "The remaining notes are on the crystal's structure and ground state.", "The crystal lies 6 meV per atom above another structure of this formula, one from our own calculations in space group I4_1/amd."]}, "run_times": {"this_property": ["Choice of a supercell: 3 s on 16 vCPUs (AMD EPYC).", "r²SCAN single point, 11 runs: from 10 s (4 atoms, 3,888 k-points) to 3.5 min (72 atoms, 6×6×6 k-mesh) on 16 vCPUs (AMD EPYC), summing to 14 min.", "r²SCAN relaxation in a fixed cell, 8 runs (72 atoms, 3×3×3 k-mesh): from 31 s (5 steps) to 55 s (6 steps) on 16 vCPUs (AMD EPYC), summing to 5.7 min.", "Together these used 5.4 vCPU-hours.", "Its runs, timed or not, include those on the perfect crystal, but not any shared ones behind its elements' energies and its competing phases."]}}